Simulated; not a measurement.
{"title": "an adsorbed AlH taking H from the terrace, and leaving as AlH₂, on Al(111) with 4 H on the cell's terrace", "sort": "a metal adatom's uptake of a ligand, and its desorption", "process": "chemical etching, by neutral molecules or atoms in a vacuum, with no ions, light or solvent", "equation": "*AlH + *H → AlH₂(g)", "notation": "A star marks an atom or group that is bound to the metal, and (g) one molecule in the gas. The adatom is written with every ligand that touches it, whether or not that also touches the terrace.", "surface": "Al(111), with one Al adatom as *AlH, and 4 further H on the terrace in each cell (3.6 per nm²). A learned potential relaxed 240 arrangements, and DFT 3 of the lowest that have just those ligands on the adatom, a further H near it and a whole terrace. The lowest that kept those ligands and the terrace in DFT began the search for paths. But the energies count from a form that r²SCAN+rVV10 puts about 0.23 eV lower. It came from a later check, which compared the minima that DFT had already met with any new ones that a learned potential proposed and DFT relaxed, with the further H at any distance. Another may be lower still.", "series": [{"series": "A metal's adatom takes a ligand from the terrace and desorbs (the element that it takes: H; the atoms of that element that it already has: 1; its other ligands, which are O atoms: 0; the atoms of that element on the cell's terrace: 4)", "what_changes": "the metal and its face", "here": "Al on Al(111)"}, {"series": "A metal's adatom takes a ligand from the terrace and desorbs (the metal and its face: Al on Al(111); the atoms of that element that it already has: 1; its other ligands, which are O atoms: 0; the atoms of that element on the cell's terrace: 4)", "what_changes": "the element that it takes", "here": "H"}, {"series": "A metal's adatom takes a ligand from the terrace and desorbs (the metal and its face: Al on Al(111); the element that it takes: H; its other ligands, which are O atoms: 0; the atoms of that element on the cell's terrace: 4)", "what_changes": "the atoms of that element that it already has", "here": 1}, {"series": "A metal's adatom takes a ligand from the terrace and desorbs (the metal and its face: Al on Al(111); the element that it takes: H; the atoms of that element that it already has: 1; its other ligands, which are O atoms: 0)", "what_changes": "the atoms of that element on the cell's terrace", "here": 4}], "method": {"slab": "The slab was cut from the bulk crystal, with 4 atomic layers. The lowest 2 are held at the bulk's places. For this record DFT relaxed all but the 32 held atoms of the slab's 70 (Al₆₅H₅), in a periodic cell of 11.28 by 11.28 Å at 120° (1.10 nm²) that is 22.5 Å high.", "dft": "Plane-wave PAW DFT, with a cutoff of 510 eV (around which the plane waves fade out), a 3×3 mesh of k-points centred on Γ, Gaussian smearing of 0.2 eV and a dipole correction. Each gas is one molecule in a box, at the same cutoff. Structures were converged on r²SCAN+rVV10's own forces, to 0.03 eV/Å unless a doubt says otherwise, by our optimiser, in which a learned potential only chooses the next point. Each energy is then a single point with a search for lower electronic states, magnetic ones included. The values in rev-vdW-DF2 and RPBE are such single points on r²SCAN+rVV10's structures, and not those methods' own minima or saddles. RPBE has no dispersion term, so can put a state that dispersion binds, as it does a large adsorbed molecule, far too high.", "search": "Paths were searched with the potential PET-MAD (PET-MAD-S 1.6, learned from r²SCAN without spin), with D3(BJ) added. From 2 choices of reacting atoms it relaxed 463 poses with the bonds half made, tried to climb from 11 of them to saddles, and drove the bonds from 40 other starts, and found 49 paths, repeats included. The choices were of these sorts: with H pulled along the terrace; with H pulled off the terrace. 7 of the lowest paths were then tried in DFT. The record gives the lowest, preferring those without side reactions. Each saddle has a negative curvature in DFT, and was followed down on both sides. A lower path, or another reaction altogether, may exist. Beside those counts, a second search from 40 new starts, with another learned potential, offered DFT two further paths. The path leaves out a move of over 1 Å on the terrace. So a learned potential tried 262 hops, turns and uptakes, in search of a whole route, with any minima that the terrace's symmetry or an exchange of like atoms relates taken as one. That gave none.", "zero_point_terms": "They are harmonic, from the vibrations of 9 atoms at and around the reacting bonds, with all the others held.", "warnings": "The optimiser's points go through the program's interface for dynamics, which can warn of a trajectory's energy whenever the search jumps to an unrelated structure. A real change of electronic state at a given structure shows against its single point, and is then listed as a doubt."}, "known_errors": ["This sort of step hasn't been checked against measurements. In a related check of 14 measured bonds of H, O, Cl and I atoms to metals, r²SCAN+rVV10 overbound by a mean 12% (28% in the four with a halogen), where RPBE erred by 5%.", "In 25 such steps whose site and path were searched again, from other seeds and harder, the barrier moved by a mean 0.09 eV (16%). It fell by 0.1 to 0.2 eV in four, and rose by 0.1 to 0.5 eV in six. ", "Energies are electronic ones, extrapolated to no smearing, with no zero-point, thermal or entropy terms and no spin–orbit coupling. They hold for this slab and coverage, and the slab's size wasn't varied for this case.", "The adatom stands for one that a step edge, an ion or earlier etching has supplied, and the cost of making it isn't included. Real metals often etch through a thicker reacted layer, or as dimers and trimers, which weren't calculated."], "doubts": ["The leaving molecule has an open shell, for which semilocal DFT without spin–orbit coupling is less sure. That bears only on the energies to the gas.", "Some of these results are doubtful; see the notes after them."], "reacting_bonds": {"mechanism_searched": "The adatom binds one more H, which may also stay bound to the terrace. The path ends at the adsorbed AlH₂, if that has a minimum, and the desorption is then given only as an energy.", "bonds_to_form": ["Al65–H67"], "bonds_free_to_break_or_stay": ["Al51–H67"]}, "outcome": "Two saddles were found on the path. The step's largest rise is from the path's end to the products apart. The barrier counts from before a move of 2.7 Å to the path's start, whose own saddle wasn't located. At the path's end the new ligand is clear of the terrace.", "values": [{"quantity": "barrier", "definition": "The energy of saddle 2 less that of the surface before the step. It's the path's largest rise from a minimum to a later saddle. The path itself starts 0.19 eV above the latter, and no barrier between those two was calculated.", "eV": {"r²SCAN+rVV10": 0.33, "rev-vdW-DF2": 0.33, "RPBE": 0.41}, "agreement": "The slab's 2 methods with dispersion span 0.00 eV, or 0% of r²SCAN+rVV10's value.", "zero_point_term_to_add_eV": {"r²SCAN+rVV10": -0.07}}, {"quantity": "reverse barrier", "definition": "The energy of saddle 2 less that of the path's end. It's the largest such rise on the way back from the path's end, from a minimum that has the new bond, and before any clearly lower one that lacks it.", "eV": {"r²SCAN+rVV10": 0.81, "rev-vdW-DF2": 0.68, "RPBE": 0.78}, "agreement": "The slab's 2 methods with dispersion span 0.13 eV, or 16% of r²SCAN+rVV10's value.", "zero_point_term_to_add_eV": {"r²SCAN+rVV10": -0.11}}, {"quantity": "largest rise", "definition": "Each method's own largest rise from one state to a later one, between the reactants and the products, among the states that it calculated. In r²SCAN+rVV10 it's from the path's end to the products apart.", "eV": {"r²SCAN+rVV10": 2.47, "rev-vdW-DF2": 2.32, "RPBE": 1.96}, "agreement": "The slab's 2 methods with dispersion span 0.15 eV, or 6% of r²SCAN+rVV10's value.", "zero_point_term_to_add_eV": {"r²SCAN+rVV10": -0.11}}, {"quantity": "reaction energy", "definition": "The energy of the products apart less that of the surface before the step. It's negative where the step releases energy. The surface after is the lowest of 6 relaxed forms.", "eV": {"r²SCAN+rVV10": 1.99, "rev-vdW-DF2": 1.97, "RPBE": 1.59}, "agreement": "The slab's 2 methods with dispersion agree on the sign, and span 0.02 eV, or 1% of r²SCAN+rVV10's value. RPBE, without dispersion, has the same sign as r²SCAN+rVV10.", "zero_point_term_to_add_eV": {"r²SCAN+rVV10": -0.08}}, {"quantity": "reaction energy before anything leaves", "definition": "The energy of the path's end less that of the surface before the step. The path's end may not be the adsorbed product's lowest form.", "eV": {"r²SCAN+rVV10": -0.48, "RPBE": -0.37}, "zero_point_term_to_add_eV": {"r²SCAN+rVV10": 0.04}}, {"quantity": "desorption energy of what leaves", "definition": "The energy of the products apart less that of the path's end. It includes the surface's relaxation afterwards, and no barrier to it was searched for. The path's end may not be the adsorbed product's lowest form.", "eV": {"r²SCAN+rVV10": 2.47, "rev-vdW-DF2": 2.32, "RPBE": 1.96}, "agreement": "The slab's 2 methods with dispersion agree on the sign, and span 0.15 eV, or 6% of r²SCAN+rVV10's value. RPBE, without dispersion, has the same sign as r²SCAN+rVV10.", "zero_point_term_to_add_eV": {"r²SCAN+rVV10": -0.11}}], "rate_constants": {"about": "log₁₀ of rates in s⁻¹ over one saddle at one site, by harmonic transition-state theory. Each takes its method's energies, and r²SCAN+rVV10's quantum vibrations of the atoms that the zero-point terms cover, with those under 50 cm⁻¹ raised to that. The spread is that of the methods with dispersion. It isn't the whole error, since tunnelling, other paths, anharmonic motion and the other atoms' entropy are left out. None is given where a barrier is too low for the theory, or from a molecule that the method binds by under 3kT. They haven't been checked against measurements, and aren't rates of growth or etching.", "tables": [{"of": "From the surface before the step over saddle 2. The products lie above this saddle, so the whole step can be far slower.", "rates": [{"celsius": 25, "log10_per_second": {"r²SCAN+rVV10": 7.9, "rev-vdW-DF2": 7.9, "RPBE": 6.5}, "spread_in_decades": 0.0}, {"celsius": 250, "log10_per_second": {"r²SCAN+rVV10": 9.9, "rev-vdW-DF2": 9.9, "RPBE": 9.1}, "spread_in_decades": 0.0}, {"celsius": 600, "log10_per_second": {"r²SCAN+rVV10": 11.0, "rev-vdW-DF2": 11.0, "RPBE": 10.5}, "spread_in_decades": 0.0}]}, {"of": "Backwards from the path's end over saddle 2.", "rates": [{"celsius": 25, "log10_per_second": {"r²SCAN+rVV10": 0.8, "rev-vdW-DF2": 3.0, "RPBE": 1.3}, "spread_in_decades": 2.2}, {"celsius": 250, "log10_per_second": {"r²SCAN+rVV10": 6.1, "rev-vdW-DF2": 7.3, "RPBE": 6.4}, "spread_in_decades": 1.2}, {"celsius": 600, "log10_per_second": {"r²SCAN+rVV10": 9.0, "rev-vdW-DF2": 9.7, "RPBE": 9.2}, "spread_in_decades": 0.7}]}]}, "notes": ["Where two minima follow each other on the path, the saddle between them wasn't located. They can differ in conformation or in bonding.", "In the surface after the step the other adsorbed H atoms are in the lowest arrangement that was relaxed for this record, so the energies to the gas include their rearranging.", "A separate search found no form of the adsorbed product that lies more than 0.05 eV below the path's end in r²SCAN+rVV10."], "states": {"about": "All of these are r²SCAN+rVV10's, unless a key names another method. An atom's number is its place in the cell, and a bonded neighbour is any atom within about 1.3 times the sum of the covalent radii, which at a saddle can be a mere contact. Energies count from the surface before the step, with any arriving gas far away. An imaginary wavenumber is from DFT's curvature along a direction that the optimiser's model gave, so its size is a lower limit. Stiff vibrations are the harmonic ones above 1300 cm⁻¹, of the atoms around the reacting bonds alone. Bader's charges are left out where their basins were doubtful, and on a slab with covalent bonds between like atoms, where their signs can mislead. Löwdin's are on another scale, and are too positive by the electrons that their orbitals miss, as their mean shows. Atoms' moments are Hirshfeld's. Where a molecule has no bound empty level, its LUMO is a state of its box. The dipole is the whole cell's, and is positive where its positive end is on top.", "in_order": [{"state": "the surface before the step", "is": "a minimum", "energy_eV": 0.0, "lengths_Å": {"Al65–H67": 4.97, "Al51–H67": 1.78}, "stiff_vibrations_per_cm": [1884], "bonded_neighbours_Å": {"Al51": "H67 1.78, H68 1.80, H69 1.86, 9 Al at 2.75 to 3.02", "Al65": "H66 1.59, Al49 2.56, Al54 2.57, Al53 2.79, Al50 3.05", "H67": "Al51 1.78, Al52 1.81"}, "loewdin_charges_e": {"Al51": 0.32, "Al65": 0.28, "H67": -0.11, "mean of all atoms": 0.05}, "work_function_eV": 4.48, "dipole_e_Å": -0.21}, {"state": "the path's start", "is": "a minimum", "energy_eV": 0.19, "lengths_Å": {"Al65–H67": 4.38, "Al51–H67": 2.98}, "other_bonds_since_the_reactants": "Al49–H66, Al52–Al65, Al55–H67, Al56–H67, Al58–H70 and Al63–H70 formed, and Al50–Al65, Al52–H67, Al54–Al65 and Al59–H70 parted"}, {"state": "saddle 1", "is": "a saddle", "energy_eV": 0.28, "lengths_Å": {"Al65–H67": 3.77, "Al51–H67": 3.0}, "angles_deg": {"Al51–H67–Al65": 85}, "imaginary_wavenumber_per_cm": 348, "stiff_vibrations_per_cm": [1578], "bonded_neighbours_Å": {"Al51": "H68 1.81, H69 1.87, 9 Al at 2.72 to 2.94", "Al65": "H66 1.75, Al53 2.65, Al52 2.65, Al49 2.76", "H67": "Al56 1.65"}, "loewdin_charges_e": {"Al51": 0.25, "Al65": 0.18, "H67": -0.12, "mean of all atoms": 0.05}, "work_function_eV": 4.25, "dipole_e_Å": -0.08, "other_bonds_since_the_reactants": "Al49–H66, Al52–Al65, Al56–H67, Al58–H70 and Al63–H70 formed, and Al50–Al65, Al52–H67, Al54–Al65 and Al59–H70 parted"}, {"state": "intermediate 1", "is": "a minimum", "energy_eV": 0.21, "lengths_Å": {"Al65–H67": 3.07, "Al51–H67": 3.4}, "other_bonds_since_the_reactants": "Al49–H66, Al52–Al65, Al56–H67, Al58–H70, Al63–H68 and Al63–H70 formed, and Al50–Al65, Al52–H67, Al54–Al65 and Al59–H70 parted"}, {"state": "intermediate 2", "is": "a minimum", "energy_eV": 0.25, "lengths_Å": {"Al65–H67": 2.03, "Al51–H67": 3.45}, "other_bonds_since_the_reactants": "Al49–H66, Al52–Al65, Al56–Al65, Al56–H67, Al58–H70, Al63–H68 and Al63–H70 formed, and Al50–Al65, Al52–H67, Al54–Al65, Al59–H70 and Al65–H66 parted"}, {"state": "saddle 2", "is": "a saddle", "energy_eV": 0.33, "lengths_Å": {"Al65–H67": 1.74, "Al51–H67": 3.63}, "angles_deg": {"Al51–H67–Al65": 97}, "imaginary_wavenumber_per_cm": 538, "stiff_vibrations_per_cm": [1317], "bonded_neighbours_Å": {"Al51": "H68 1.83, H69 1.87, 9 Al at 2.74 to 2.92", "Al65": "H66 1.73, H67 1.74, Al53 2.53, Al52 2.54, Al49 2.81, Al56 2.90", "H67": "Al65 1.74, Al56 1.99"}, "loewdin_charges_e": {"Al51": 0.23, "Al65": 0.26, "H67": -0.11, "mean of all atoms": 0.05}, "work_function_eV": 4.0, "dipole_e_Å": 0.07, "other_bonds_since_the_reactants": "Al49–H66, Al52–Al65, Al56–Al65, Al56–H67, Al58–H70, Al63–H68 and Al63–H70 formed, and Al50–Al65, Al52–H67, Al54–Al65 and Al59–H70 parted"}, {"state": "the path's end", "is": "a minimum", "energy_eV": -0.48, "lengths_Å": {"Al65–H67": 1.59, "Al51–H67": 5.32}, "stiff_vibrations_per_cm": [1358, 1890], "bonded_neighbours_Å": {"Al51": "H68 1.83, H69 1.85, 9 Al at 2.73 to 2.93", "Al65": "H67 1.59, H66 1.72, Al53 2.61, Al52 2.63, Al49 2.70", "H67": "Al65 1.59"}, "loewdin_charges_e": {"Al51": 0.23, "Al65": 0.38, "H67": -0.14, "mean of all atoms": 0.05}, "work_function_eV": 4.27, "dipole_e_Å": -0.08, "other_bonds_since_the_reactants": "Al49–H66, Al52–Al65, Al58–H70, Al63–H68 and Al63–H70 formed, and Al50–Al65, Al52–H67, Al54–Al65 and Al59–H70 parted"}, {"state": "the surface after the step", "is": "a minimum", "bonded_neighbours_Å": {"Al51": "H68 1.85, H69 1.85, 9 Al at 2.76 to 2.97"}, "loewdin_charges_e": {"Al51": 0.22, "mean of all atoms": 0.05}, "work_function_eV": 4.09, "dipole_e_Å": 0.05}, {"state": "the leaving gas", "is": "a molecule of AlH₂", "lengths_Å": {"Al65–H67": 1.6}, "stiff_vibrations_per_cm": [1830, 1867], "bonded_neighbours_Å": {"Al65": "H66 1.60, H67 1.60", "H67": "Al65 1.60"}, "bader_charges_e": {"Al65": 1.48, "H67": -0.74}, "loewdin_charges_e": {"Al65": 0.49, "H67": -0.18, "mean of all atoms": 0.04}, "moments_muB": {"molecule": 1.0, "Al65": 0.83}, "homo_lumo_gap_eV": {"r²SCAN+rVV10": 2.27}}]}, "structures": {"about": "Positions in Å of the reacting groups and the atoms that hold them, with the vacuum along +z. The minima and saddles are r²SCAN+rVV10's. The slab is periodic in its plane, so two bonded atoms may be printed a cell apart.", "the path's start": "Al49 0.02 6.49 13.01; Al51 2.73 1.60 12.86; Al52 1.39 3.97 12.92; Al53 2.91 6.58 12.91; Al55 5.63 1.69 12.97; Al56 4.22 4.05 12.95; Al65 1.67 5.57 15.01; H66 0.17 6.44 14.78; H67 5.06 2.95 14.12", "saddle 1": "Al49 0.02 6.49 12.99; Al51 2.76 1.62 12.87; Al52 1.38 3.97 12.90; Al53 2.91 6.58 12.91; Al55 5.65 1.69 12.90; Al56 4.23 4.08 13.04; Al65 1.66 5.56 15.01; H66 0.17 6.44 14.76; H67 4.65 3.33 14.45", "saddle 2": "Al49 0.04 6.48 13.15; Al51 2.82 1.63 12.86; Al52 1.29 3.90 12.77; Al53 2.93 6.71 12.76; Al55 5.64 1.71 12.89; Al56 4.18 4.11 13.13; Al65 2.08 5.33 14.71; H66 0.61 6.19 15.02; H67 3.56 4.47 14.99", "the path's end": "Al49 -0.02 6.51 13.05; Al51 2.82 1.67 12.88; Al52 1.39 3.99 12.94; Al53 2.92 6.58 12.95; Al55 5.66 1.68 12.87; Al56 4.25 4.07 12.90; Al65 1.63 5.61 15.00; H66 0.14 6.47 14.82; H67 1.92 5.42 16.54"}, "notes_on_the_results": {"doubts": ["By intermediate 1, Al58–H70 formed, and Al59–H70 parted too. The equation doesn't show that, and the energies include it."]}, "run_times": ["search for an adatom's site with the learned potential PET-MAD and D3(BJ), 2 runs (70 atoms): 536 to 891 s each on 16 vCPUs (AMD EPYC).", "r²SCAN+rVV10 relaxation, with the learned potential PET-MAD choosing the steps, 15 runs (67 to 70 atoms): 30 to 152 s each on 16 vCPUs (AMD EPYC, AMD EPYC 9755, Intel Xeon).", "r²SCAN+rVV10 single point, with a search for lower electronic states, 21 runs (67 to 70 atoms): 77 to 531 s each on 16 vCPUs (AMD EPYC, AMD EPYC 9755, Intel Xeon).", "r²SCAN+rVV10 relaxations of a molecule in the DFT code, from several shapes and spins (3 atoms): 449 s on 8 vCPUs (AMD EPYC).", "starts for a second search with the learned potential PET-MAD and D3(BJ), 2 runs (70 atoms): 162 to 165 s each on 8 vCPUs (Intel Xeon).", "searches for saddles and their ends with a learned potential, and not DFT, 7 runs (70 atoms): 23 to 126 s each on one shared H100.", "single points on a second search's paths with the learned potential PET-MAD and D3(BJ), 2 runs (70 atoms): 23 to 40 s each on 4 vCPUs (Intel Xeon).", "search for the step's paths with the learned potential PET-MAD and D3(BJ), 2 runs (70 atoms): 356 to 1,403 s each on 16 vCPUs (Intel Xeon).", "r²SCAN+rVV10 search for saddles and their ends in the DFT code, with the learned potential PET-MAD choosing the steps (70 atoms): 1,367 s on 16 vCPUs (AMD EPYC).", "relaxations with the learned potential PET-MAD and D3(BJ) (67 atoms): 755 s on 8 vCPUs (AMD EPYC).", "r²SCAN+rVV10 relaxation of a molecule in the DFT code, with the learned potential PET-MAD choosing the steps, 2 runs (3 atoms): 48 to 56 s each on 8 vCPUs (AMD EPYC).", "r²SCAN+rVV10 single point of a molecule in the DFT code, with a search for lower electronic states, 2 runs (3 atoms): 34 to 48 s each on 8 vCPUs (AMD EPYC).", "rev-vdW-DF2 single point of a molecule in the DFT code, with a search for lower electronic states (3 atoms): 74 s on 8 vCPUs (Intel Xeon).", "RPBE single point of a molecule in the DFT code, with a search for lower electronic states (3 atoms): 47 s on 8 vCPUs (Intel Xeon).", "rev-vdW-DF2 single point, with a search for lower electronic states, 2 runs (70 atoms): 61 to 133 s each on 16 vCPUs (AMD EPYC, AMD EPYC 9755).", "RPBE single point, with a search for lower electronic states, 2 runs (70 atoms): 51 to 113 s each on 16 vCPUs (AMD EPYC, AMD EPYC 9755).", "rev-vdW-DF2 single points on 4 structures in the DFT code, with a search for lower electronic states (70 atoms): 572 s on 16 vCPUs (AMD EPYC 9755).", "RPBE single points on 4 structures in the DFT code, with a search for lower electronic states (70 atoms): 397 s on 16 vCPUs (AMD EPYC 9755).", "r²SCAN+rVV10 force constants by finite differences in the DFT code, 5 runs (67 to 70 atoms): 251 to 742 s each on 16 vCPUs (AMD EPYC, AMD EPYC 9755).", "r²SCAN+rVV10 force constants by finite differences in the DFT code (3 atoms): 321 s on 8 vCPUs (Intel Xeon).", "relaxations with a learned potential, and not DFT (70 atoms): 1 s on one shared H100."]}